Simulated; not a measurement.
{"property": "XPS core-level shifts at a defect", "host": "monoclinic HfO₂", "formula": "HfO2", "space_group": "P2_1/c", "defect": "Cd on a site of Hf", "symbol": "Cd_Hf(0)", "charge": 0, "series": ["Core-level shifts of Cd in monoclinic HfO₂", "Core-level shifts of the host's atoms around a guest on a site of Hf in monoclinic HfO₂"], "method": "Every value is calculated by DFT, and not measured, in the plane-wave PAW program VASP 6.6.1. The cell has 144 sites, on a lattice from r²SCAN in our DFT code, with one mean-value k-point, a cutoff of 410 eV and the PAW files Cd, Hf_sv_GW and O. The start is the lowest state of this charge in an earlier search of many sites, shapes and spins, in r²SCAN and HSE06. Its relaxation is in the meta-GGA r²SCAN, as a closed shell. That state's bonds, charges and core levels are used to choose at most three atoms, within 5.5 Å of the defect. On that structure, r²SCAN, the screened hybrid HSE06 and the GGA PBEsol give each one's binding energy as the difference of two total energies (ΔSCF), without and with a whole core hole. Its electron leaves the cell, the valence electrons relax, and the atoms and the other core electrons are held. The hole has no spin, and there is no spin–orbit coupling. Such an energy holds a constant of the PAW file, so only its shift is given, from a reference in the same supercell. Our own code aligns each cell with the perfect one by its far atoms' core levels, and takes out the potential of a charged defect's images, as Kumagai and Oba's point charges (Phys. Rev. B 89, 195205) in the crystal's calculated static permittivity. Bader charges are from critic2, with the smooth valence density summed in the whole density's basins, so they can differ from all-electron ones. The warm-ups start from neutral atoms' density, which in a charged cell draws a harmless warning from VASP's mixer (BRMIX).", "definitions": "A positive shift is to a higher binding energy. It's that between two peaks of one sample, with one Fermi level, in the limit of few defects. A defect that moves the Fermi level also moves all the peaks together, which isn't counted. A charged defect's own potential is counted, with no screening by free carriers or by a nearby defect of the other sign. The initial-state part is from the Kohn–Sham core level in the ground state, and the screening part is the rest, which is negative where the electrons screen the hole better than at the reference. The final state is the one that an SCF with a closed shell reached, and there are no satellites, widths or intensities. Few atoms lie beside a dilute defect, so a shift doesn't show that its peak could be seen. A small v is a vacancy.", "lab_check": "This method missed its lab check, whose mark was a mean miss of 25%. On 36 shifts of a host's atom with one or two known bonds changed, r²SCAN's mean miss was 0.63 eV, or 56% of the measured shifts' mean size (59% in HSE06 and 52% in PBEsol). Of the 34 that were measured at 0.3 eV or more, it gave 33 the right sign and 1 almost no shift, but it gave the smaller shift of Si–H in silicon the wrong sign. All are lines of O, C, Si, Ge or As, so no metal's line was checked, and none was measured at a lone defect in a bulk crystal. They are of the same bond at a surface, at an interface or in a film, where its strain, screening and charge differ. Our shift was too large in 13 of the 14 where our defect was charged (mostly O–H), and too small in 15 of the 22 where it was neutral. On 6 shifts between two forms of a guest, mostly in heavily doped or implanted samples, r²SCAN's mean miss was 2.55 eV (89%), with every sign right. Most of that miss is from two shifts in SiO₂ between forms of opposite charge, which it made about 2.5 times too large.", "known_error": "In our tests in r²SCAN, a cell about twice as large moved 35 shifts at 16 charged defects by a mean 0.02 eV (1.5% of their mean size) and at most 0.08, and 12 shifts at 6 neutral ones by a mean 0.04 eV (6%) and at most 0.15, at a deep defect in silicon. A cutoff of 600 eV with harder PAW files for the light elements moved 20 shifts by a mean 0.01 eV (0.7%). Like atoms' core levels in the perfect cells differ by up to 0.04 eV, and mostly by under 0.01, so a shift of under 0.1 eV means little. Searching 47 defects again, with three times the random moves, found a state that was over 0.1 eV lower at 5 of their 154 stable charges (3%), all in oxides.", "lines": [{"line": "Cd 3d", "atom": "Cd1", "which": "the defect's own Cd", "neighbours_in_r²SCAN": "6 O at 2.14 to 2.42 Å", "Bader_charge_in_r²SCAN_e": 1.34, "against": "the line of Cd_Hf(-2) in the same crystal", "shift_eV": {"r²SCAN": 0.68, "HSE06": 0.7, "PBEsol": 0.67}, "agreement_between_methods": "The three methods agree on the sign. They span 0.03 eV, or 4% of their mean size.", "parts_in_r²SCAN_eV": {"initial_state": 0.75, "screening": -0.07}, "alignment_and_images_included_in_r²SCAN_eV": 0.35, "reference_sites_in_r²SCAN": [{"neighbours": "7 O at 2.18 to 2.43 Å", "Bader_charge_e": 1.37}]}, {"line": "O 1s", "atom": "O8", "which": "the O whose bonds the defect changes most, or one of several such, which is on or near a site of its own, 3.0 Å from the nearest part of the defect", "neighbours_in_r²SCAN": "1 O at 1.49 Å and 2 Hf at 2.11 to 2.28 Å", "Bader_charge_in_r²SCAN_e": -0.7, "against": "the line of O on the same kind of site in the perfect crystal", "note": "With the hole the lowest empty level lies only 0.18 eV in r²SCAN and 0.12 eV in PBEsol above the highest filled one, at this k-point, and the far atoms feel only part of the charge that they do of a hole in the perfect crystal (72% in r²SCAN and 60% in PBEsol). So some charge may have fallen towards that hole, or another final state may lie close by, and this shift is less sure.", "shift_eV": {"r²SCAN": 2.71, "HSE06": 2.98, "PBEsol": 2.49}, "shift_from_the_mean_line_of_all_its_sites_eV": {"r²SCAN": 2.47, "HSE06": 2.72, "PBEsol": 2.25}, "agreement_between_methods": "The three methods agree on the sign. They span 0.49 eV, or 18% of their mean size.", "parts_in_r²SCAN_eV": {"initial_state": 2.78, "screening": -0.07}, "alignment_and_images_included_in_r²SCAN_eV": -0.1, "reference_sites_in_r²SCAN": [{"share": 0.5, "neighbours": "4 Hf at 2.14 to 2.25 Å", "Bader_charge_e": -1.35, "shift_from_the_mean_eV": 0.24}, {"is_this_atom's": true, "share": 0.5, "neighbours": "3 Hf at 2.04 to 2.14 Å", "Bader_charge_e": -1.29, "shift_from_the_mean_eV": -0.24}]}, {"line": "O 1s", "atom": "O18", "which": "of the O at and around the defect, the one with the largest initial-state shift, which is on or near a site of its own, 4.5 Å from the nearest part of the defect", "neighbours_in_r²SCAN": "1 O at 1.49 Å and 3 Hf at 2.21 to 2.27 Å", "Bader_charge_in_r²SCAN_e": -0.74, "against": "the line of O on the same kind of site in the perfect crystal", "note": "With the hole the lowest empty level lies only 0.18 eV in r²SCAN and 0.10 eV in PBEsol above the highest filled one, at this k-point, and the far atoms feel only part of the charge that they do of a hole in the perfect crystal (74% in r²SCAN and 67% in PBEsol). So some charge may have fallen towards that hole, or another final state may lie close by, and this shift is less sure.", "shift_eV": {"r²SCAN": 2.99, "HSE06": 3.21, "PBEsol": 2.81}, "shift_from_the_mean_line_of_all_its_sites_eV": {"r²SCAN": 2.74, "HSE06": 2.95, "PBEsol": 2.58}, "agreement_between_methods": "The three methods agree on the sign. They span 0.40 eV, or 13% of their mean size.", "parts_in_r²SCAN_eV": {"initial_state": 3.03, "screening": -0.04}, "alignment_and_images_included_in_r²SCAN_eV": -0.1, "reference_sites_in_r²SCAN": [{"share": 0.5, "neighbours": "4 Hf at 2.14 to 2.25 Å", "Bader_charge_e": -1.35, "shift_from_the_mean_eV": 0.24}, {"is_this_atom's": true, "share": 0.5, "neighbours": "3 Hf at 2.04 to 2.14 Å", "Bader_charge_e": -1.29, "shift_from_the_mean_eV": -0.24}]}], "structure_in_r²SCAN": {"shape": "One Cd lies on a 7-fold site of Hf, with 6 O at 2.14 to 2.42 Å. Of the host's other atoms, these have drawn together: O–O from 2.79 to 1.49 Å.", "largest_force_eV_per_Å": 0.03, "triplet_above_the_closed_shell_at_this_structure_and_k_point_eV": 3.39, "nearest_and_most_shifted_atoms": {"columns": "atom, x, y and z (Å from the defect's middle), Bader charge (e), and initial-state shift (eV; Cd 3d, Hf 4f and O 1s) from its own site in the perfect crystal, or for one of the defect's own atoms from its reference", "rows": ["Cd1 0.000 0.000 0.000 +1.34 +0.75", "O2 1.838 -0.987 0.497 -1.25 -0.15", "O3 1.145 1.741 -0.617 -1.26 -0.45", "O4 -0.740 -1.477 -1.467 -1.31 -0.38", "O5 -1.564 1.287 1.145 -1.33 -0.11", "O6 -1.166 -1.552 1.305 -1.31 -0.28", "O7 -1.245 1.216 -1.680 -1.33 -0.53", "O8 0.646 0.695 2.877 -0.70 +2.78", "Hf9 -2.225 -2.493 -0.383 +2.65 -0.13", "Hf10 0.424 2.239 -2.520 +2.65 -0.24", "Hf11 -2.628 -0.337 2.229 +2.66 +0.03", "Hf12 2.561 -0.407 2.302 +2.63 +0.13", "Hf13 -2.199 2.660 -0.393 +2.66 -0.01", "Hf14 -1.788 -0.337 -2.984 +2.65 -0.21", "O15 -3.403 -0.985 0.349 -1.29 -0.08", "O16 2.127 -1.808 -2.225 -1.29 -0.05", "Hf17 2.865 2.681 -0.379 +2.63 -0.27", "O18 0.557 1.271 4.251 -0.74 +3.03", "Hf19 -0.939 0.006 5.298 +2.65 +0.24"]}, "references": {"Cd_Hf(-2)": "One Cd lies on a 7-fold site of Hf, with 7 O at 2.18 to 2.43 Å."}, "primitive_cell_Å": ["5.1136 0.0000 -0.0068", "0.0000 5.1816 0.0000", "-0.8647 0.0000 5.2237"], "supercell_matrix": [[-1, 2, -1], [1, 2, 1], [2, -1, -1]], "nearest_image_Å": 12.4}, "run_times": ["r²SCAN relaxation in VASP, with core levels and a triplet's single point, 2 runs (144 atoms): 852 to 1,023 s each on 16 vCPUs (AMD EPYC).", "r²SCAN relaxation of the perfect cell in VASP, with core levels and Bader charges (144 atoms): 341 s on 16 vCPUs (AMD EPYC).", "r²SCAN single point in VASP, and its Bader charges in critic2, 3 runs (144 atoms): 242 to 291 s each on 16 vCPUs (AMD EPYC, Intel Xeon).", "r²SCAN single points without a core hole and with each, in VASP, from a semilocal warm-up, 3 runs (144 atoms): 537 to 972 s each on 16 vCPUs (AMD EPYC).", "HSE06 single point without a core hole, in VASP, from a semilocal warm-up, 3 runs (144 atoms): 1,007 to 2,084 s each on 16 vCPUs (AMD EPYC, Intel Xeon).", "HSE06 single point with a core hole, in VASP, from a semilocal warm-up, 6 runs (144 atoms): 1,254 to 3,626 s each on 16 vCPUs (AMD EPYC, Intel Xeon).", "PBEsol single points without a core hole and with each, in VASP, from a semilocal warm-up, 3 runs (144 atoms): 248 to 1,111 s each on 16 vCPUs (AMD EPYC, Intel Xeon).", "PBEsol single point without a core hole, in VASP, from a semilocal warm-up (144 atoms): 222 s on 16 vCPUs (AMD EPYC)."]}